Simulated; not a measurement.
{"formula": "Ga7AlAs8", "space_group": "F-43m", "property": "a dopant's or impurity's charge states, levels and formation energy", "of": {"defect": "Cd on Ga's site", "site": ["Ga", "24g", 0.0002, 0.25, 0.25]}, "series": ["Guests on Ga's site in Ga7AlAs8 (F-43m)", "Cd on Ga's site in different crystals"], "results": {"r²SCAN": {"method": {"name": "r²SCAN supercell at one k-point, searched from several starting structures in PBEsol, corrected for its size, and set against HSE06's band edges, with the energies of the states that are stable or nearly so from a larger supercell of 128 atoms at four k-points", "program": "VASP 6.6.1 for the supercells and the alignment of the band edges, and our DFT code for the host's permittivities, gap in HSE06 and competing phases, with our own scripts for the search, the relaxations and the size correction", "known_error": "As it's run here, 23 levels of single acceptors were 0.20 eV from measured ones on average, or 48% of their mean depth, and mostly too deep. It gave no value for 1 more, which may be the harder ones. The tests of the method as it's run here weren't blind: the calculation, and our rules for which values count, were refined after results on those cases had been seen, though nothing was fitted to them. With earlier builds and no larger supercell, a blind test missed our pass mark on 15 acceptors, whose depths were 0.20 eV from measured ones on average (75% of the mean depth), and mostly too large. Formation energies were checked only for 8 interstitial 3d metals in Si, and were 0.43 eV (16%) from measured ones on average, and mostly too low.", "formation_energies": "They are VASP's, all lowered by 0.01 eV, which is our DFT code's difference from it on single points at a charge of −1, each with its own elements. That is because VASP's PAW files here are lighter."}, "values": {"host_band_gap_in_HSE06_eV": 1.48, "stable_charges": [0, -1], "transition_levels": [{"charges": "0/-1", "rests_on": "a hydrogen-like model with r²SCAN's band mass", "above_valence_band_eV": 0.04, "below_conduction_band_eV": 1.45, "kind": "shallow acceptor"}], "formation_energy_with_fermi_level_at_valence_band_top_eV": {"0": 1.01, "-1": 1.05}, "formation_energy_with_fermi_level_in_mid_gap_eV": 0.31, "growth_for_these_energies": {"favours_the_defect": "most", "chemical_potentials_from_elements_at_0_K_eV": {"Cd": -0.23, "Ga": -0.8}, "in_equilibrium_with": ["solid CdAs₂ from the Materials Project", "solid Cd₃As₂ from the Materials Project", "solid GaAs from the Materials Project"]}}, "bader_charges": {"method": "Bader's partition of r²SCAN's density in our DFT code, on VASP's structures and spins, in units of e. They are usually much smaller than formal charges.", "by_the_cell's_charge": {"−1": {"guest": 0.52, "atom_that_it_replaces": 0.77, "nearest_neighbours": [{"element": "As", "count": 4, "mean_charge": -0.97, "in_the_perfect_crystal": -0.94}]}}}, "second_code": {"method": "Our DFT code repeated the stable states in r²SCAN as single points on VASP's structures and spins, with its own PAW files and its own energies of the elements. It then searched each for a lower electronic state, with the spin free and the atoms held. The structures, the band edges, any change in a larger supercell and any hydrogen-like estimate are taken from the first calculation, so those aren't checked.", "formation_energy_from_the_elements_in_mid_gap": {"VASP_eV": 0.89, "dft_eV": 0.87, "difference_as_percent": -1.5}, "search_by_charge": {"−1": "It found no state more than 0.05 eV lower."}}}, "HSE06": {"method": {"name": "HSE06 supercell at one k-point, with the atoms relaxed from where r²SCAN left them after a search in PBEsol, and corrected for its size, with r²SCAN's changes of energy in a larger supercell of 128 atoms at four k-points", "program": "Our DFT code, after the semilocal runs in VASP 6.6.1, with our own scripts for the search, the relaxations and the size correction", "known_error": "As it's run here, 22 levels of single acceptors were 0.12 eV from measured ones on average, or 29% of their mean depth. It gave no value for 2 more, which may be the harder ones. The tests of the method as it's run here weren't blind: the calculation, and our rules for which values count, were refined after results on those cases had been seen, though nothing was fitted to them."}, "values": {"host_band_gap_eV": 1.48, "stable_charges": [0, -1], "transition_levels": [{"charges": "0/-1", "rests_on": "a hydrogen-like model with r²SCAN's band mass", "above_valence_band_eV": 0.04, "below_conduction_band_eV": 1.45, "kind": "shallow acceptor"}]}}, "DD-RSH-CAM": {"method": {"name": "DD-RSH-CAM supercell at one k-point, with the atoms relaxed from where r²SCAN left them after a search in PBEsol, and corrected for its size, with r²SCAN's changes of energy in a larger supercell of 128 atoms at four k-points", "program": "Our DFT code, after the semilocal runs in VASP 6.6.1, with our own scripts for the search, the relaxations and the size correction", "known_error": "As it's run here, 20 levels of single acceptors were 0.53 eV from measured ones on average, or 122% of their mean depth, and mostly too deep. We count that as a miss. It gave no value for 4 more, which may be the harder ones. The tests of the method as it's run here weren't blind: the calculation, and our rules for which values count, were refined after results on those cases had been seen, though nothing was fitted to them."}, "values": {"host_band_gap_eV": 1.71, "stable_charges": [0, -1], "transition_levels": [{"charges": "0/-1", "rests_on": "a hydrogen-like model with r²SCAN's band mass", "above_valence_band_eV": 0.04, "below_conduction_band_eV": 1.67, "kind": "shallow acceptor"}]}}}, "agreement": "The functionals r²SCAN, HSE06 and DD-RSH-CAM agree that this defect can turn negative (an acceptor level), and that it is stable at a charge of 0 and −1. A level counts here however deep it is, and needn't dope the crystal. The one level that can be compared is (0/−1): r²SCAN, HSE06 and DD-RSH-CAM make it shallow by the same hydrogen-like model, and differ by 1% of the gap. These results aren't independent: the hybrids start from r²SCAN's structures and spins, or from each other's, and try no other charge, and r²SCAN takes HSE06's band edges.", "formation_energy_from_the_elements_in_mid_gap": {"about": "The guest comes from its element at 0 K, and any atom that it replaces returns to its own, so no compound limits their chemical potentials. The Fermi level is in the middle of HSE06's gap, and each method has its own lowest charge there. The elements have r²SCAN's structures and magnetic orders in each method, but for weak moments and moves worth under 0.05 eV, and any change that r²SCAN found in a larger supercell is added in each. Unless it's noted otherwise, the r²SCAN and rev-vdW-DF2 values are VASP's, shifted by our DFT code's difference from it on single points in r²SCAN. The HSE06 value comes from the same code and supercells as its levels, with no dispersion forces. The rev-vdW-DF2 value comes from single points in VASP on r²SCAN's structures and spins, at each charge within 0.5 eV of the lowest in r²SCAN. HSE06's and rev-vdW-DF2's formation energies haven't been checked against measurements.", "r²SCAN": {"program": "VASP, shifted towards our DFT code", "charge": -1, "energy_eV": 0.87}, "HSE06": {"program": "our DFT code", "charge": -1, "energy_eV": 1.0, "by_charge_with_fermi_level_at_valence_band_top_eV": {"−1": 1.74}}, "rev-vdW-DF2": {"program": "VASP, shifted towards our DFT code", "charge": -1, "energy_eV": 0.94}, "agreement": {"on_the_sign": "they agree", "spread_eV": 0.13, "spread_as_percent_of_the_mean_size": 14}}, "explaining_quantities": {"about": "These are for the first supercell, and the charges that came out stable, except those whose energy is only an estimate. Each functional relaxes from the last one's structure, and stops once it's predicted to gain under 8 meV more (16 in r²SCAN, after its first step), so distances may be a few hundredths of an Å off its own minimum, or still the last one's. One k-point can split bonds that should be equal, by as much as 6% for a soft centre in a narrow gap, and so a splitting of that size doesn't show a real distortion. A guest's move off its site may be false too. Orbitals are Kohn–Sham ones at the supercell's one k-point, which misses the band edges, and count from that functional's own valence-band top with no correction for the cell's charge, so they aren't transition levels. The nearest atoms needn't all be bonded.", "host_band_edges_on_r²SCAN's_structure_with_the_mean_potentials_aligned": {"r²SCAN": {"valence_band_top_eV": 0.0, "conduction_band_bottom_eV": 1.06}, "HSE06": {"valence_band_top_eV": -0.17, "conduction_band_bottom_eV": 1.31}}, "host_static_permittivity_in_r²SCAN_principal_values": [13.1, 13.1, 13.1], "r²SCAN": {"moments_and_shares": "within VASP's atomic spheres", "nearest_atoms_of_the_replaced_atom_Å": {"As": [2.45, 2.46, 2.46, 2.46]}, "by_charge": {"-1": {"nearest_atoms_Å": {"As": [2.57, 2.58, 2.59, 2.59]}, "guest_off_its_site_Å": 0.03, "largest_move_of_a_host_atom_Å": 0.14, "the_cell's_moment_μB": 0, "highest_filled_orbital": {"eV": -0.04, "percent_on_the_guest": 4}, "lowest_empty_orbital": {"eV": 1.63, "percent_on_the_guest": 0}}}}, "HSE06": {"moments_and_shares": "Hirshfeld's and Voronoi's, in our DFT code", "nearest_atoms_of_the_replaced_atom_Å": {"As": [2.45, 2.46, 2.46, 2.46]}, "by_charge": {"-1": {"nearest_atoms_Å": {"As": [2.57, 2.57, 2.57, 2.57]}, "guest_off_its_site_Å": 0.03, "largest_move_of_a_host_atom_Å": 0.14, "the_cell's_moment_μB": 0, "highest_filled_orbital": {"eV": -0.08, "percent_on_the_guest": 3}, "lowest_empty_orbital": {"eV": 2.04, "percent_on_the_guest": 0}}}}, "DD-RSH-CAM": {"moments_and_shares": "Hirshfeld's and Voronoi's, in our DFT code", "nearest_atoms_of_the_replaced_atom_Å": {"As": [2.46, 2.46, 2.46, 2.46]}, "by_charge": {"-1": {"nearest_atoms_Å": {"As": [2.57, 2.57, 2.57, 2.57]}, "guest_off_its_site_Å": 0.03, "largest_move_of_a_host_atom_Å": 0.14, "the_cell's_moment_μB": 0, "highest_filled_orbital": {"eV": -0.07, "percent_on_the_guest": 3}, "lowest_empty_orbital": {"eV": 2.15, "percent_on_the_guest": 0}}}}}, "structure": {"host": {"relaxed_in": "r²SCAN", "relaxed_by": "our DFT code", "cell": {"a": 11.34}, "sites": [["Ga", "4a", 0, 0, 0], ["Ga", "24g", 0.0002, 0.25, 0.25], ["Al", "4b", 0.5, 0.5, 0.5], ["As", "16e", 0.3751, 0.3751, 0.3751], ["As", "16e", 0.875, 0.875, 0.875]], "starting_structure": "an ordered model of a disordered alloy, made by putting other elements into a structure from the Materials Project or the Crystallography Open Database and relaxing it with the learned potential PET-OMat"}, "defect_in_r²SCAN": {"supercell_vectors_Å": [[0.0, 11.34, 0.0], [-11.34, 0.0, 0.0], [0.0, 0.0, 11.34]], "the_16_nearest_atoms_from_the_guest_by_charge_Å": {"-1": [["As", 1.47, 1.49, -1.49], ["As", 1.46, -1.51, 1.51], ["As", -1.51, 1.48, 1.49], ["As", -1.51, -1.49, -1.48], ["Ga", 2.82, 0.01, -2.84], ["Ga", 2.82, 2.84, -0.01], ["Al", -0.01, 2.83, -2.83], ["Ga", 2.82, -2.85, 0.03], ["Ga", 2.82, -0.03, 2.85], ["Ga", -0.05, -2.86, -2.84], ["Ga", -0.05, 2.84, 2.86], ["Ga", -2.88, 2.84, 0.03], ["Ga", -2.88, -0.03, -2.84], ["Al", -0.01, -2.86, 2.86], ["Ga", -2.87, -2.85, -0.02], ["Ga", -2.87, 0.02, 2.85]]}}}, "notes": {"on all the methods": ["Charges from +1 to −1 were calculated, in a supercell of 64 atoms whose images lie 11.3 Å apart. There, at one mean-value k-point, away from Γ, VASP relaxed 23 defect structures with PBEsol, and then, with r²SCAN, the best at each charge that the defect held. A relaxation stops, often at its first step in the second functional, once it is predicted to gain under 4 meV more in the first or 8 meV in the second (16 after its first step), and that gain is counted. One that runs out of steps may have up to 50 meV left. The size correction (after Kumagai and Oba) uses a static permittivity of 13.1. Of the structures in PBEsol, 4 began from random distortions on the reported site, at a charge of −1. Where PBEsol left other forms near the best there, the lowest few were relaxed in r²SCAN too. That stage found no clearly lower state that is counted. Each of two sites of Ga had its own search through the charges. The numbers here are for the site Ga2, on which the defect costs least in r²SCAN, to within 0.05 eV, at a charge of −1.", "The levels on the other site are only for information, and are from r²SCAN's energies in the first supercell, counted from HSE06's valence-band top. On Ga1 it costs 0.03 eV more in mid-gap, and has (0/−1) shallow, about 0.036 eV from the valence-band top by a hydrogen-like model.", "Only the nearest neighbours are listed, so longer bonds may be left out.", "An element's sites are numbered in the order in which the structure lists them.", "Every value leaves out spin–orbit coupling, which in r²SCAN narrows the host's gap by 0.10 eV (10%).", "The host was relaxed with its symmetry kept. On a coarser k-mesh that both codes took, VASP's gap with the supercell's PAW files differs from our DFT code's in HSE06 by −0.015 eV (−1.0%), and in DD-RSH-CAM by −0.066 eV (−3.8%). The conduction-band bottom is set by our DFT code's gap, so depths below it from VASP's cells would change by as much against VASP's own.", "DD-RSH-CAM's share of exact exchange comes from the electronic permittivity in r²SCAN, and wasn't made self-consistent. Fitted to the screening in the random-phase approximation on r²SCAN's bands, its inverse range is 1.20 Å⁻¹.", "The search can still miss a lower structure. In 91 settled defects of a random sample, twelve further random starting structures at each charge that they held lowered the least energy at some Fermi level by over 0.1 eV in 11, in r²SCAN's first supercell. The median of those falls was 0.4 eV (17% of the gap), and the largest 1.9 eV. Counting unstable charges too, 27 of 424 states fell by over 0.1 eV. This record's values include no such further random structures.", "To scale any error here, 0.1 eV is 6.7% of this crystal's gap in HSE06. The tests and other runs of ours that the methods' notes cite mostly used earlier builds of the programs."], "on r²SCAN": ["Aligned by the mean electrostatic potential, HSE06's valence-band top lies 0.17 eV below r²SCAN's, and its conduction-band bottom 0.25 eV above r²SCAN's, whose gap is 1.06 eV with the supercell's settings. Unless it is said below, a deep level stays put while those edges move, so its depth changes by that edge's shift.", "With r²SCAN, VASP also relaxed the states that are stable or nearly so in a larger supercell, of 128 atoms whose images lie 16.0 Å apart, and corrected them likewise. That changed their energies by +0.02 eV at −1. In that cell they and the perfect crystal were last relaxed with four k-points in place of one, which by itself changed their energies by up to 0.01 eV. The results include those changes, while the structures are the first cell's. Any other charge takes the change of the nearest one that was repeated. Counting from the valence-band top, the first cell alone gave (0/−1) shallow, about 0.036 eV from the valence-band top by a hydrogen-like model.", "The level (0/−1) is shallow: no deeper state of its hole was found by a search that began in PBEsol, and a hydrogen-like model with a calculated band mass of 0.45 free-electron masses binds it by roughly 0.036 eV.", "At a charge of −1, it has 4 As at 2.58 Å, where Ga had 4 As at 2.46 Å.", "These energies put the crystal 2 meV per atom above its competing phases of other formulas, which is within the functional's error, so it is taken as level with them, which narrows the chemical potentials' range or fixes them.", "With the Fermi level less than 0.44 eV below the conduction-band bottom its energy is below zero, so it would form until it had pushed the Fermi level back.", "The chemical potentials rest on energies at 0 K in r²SCAN, by our DFT code, of the elements, the host and any competing phases, each relaxed within its symmetry and searched for lower magnetic states in small cells. Those phases were picked from lists of known and predicted crystals by earlier calculations and learned potentials' estimates, so one may have been missed. Unmeasured cells that seem to be only the host with a little of the guest weren't counted."], "on HSE06": ["Our DFT code then relaxed the perfect cell and two of the defect's structures in HSE06, on the same lattice. The perfect cell's atoms hardly moved. The valence-band top and the gap of 1.48 eV are HSE06's by our DFT code for the crystal's own cell, whose atoms were relaxed likewise, but on a k-mesh and with its symmetry kept. That hardly changed the gap.", "At each structure's end our DFT code searched for a lower electronic state, with the net spin free. The atoms were held in that search, so it can miss a state that is lower only once they have moved. For the states that count it found none more than 0.03 eV lower.", "With r²SCAN, VASP also relaxed the states that are stable or nearly so in a larger supercell, of 128 atoms whose images lie 16.0 Å apart, and corrected them likewise. That changed their energies by +0.02 eV at −1. In that cell they and the perfect crystal were last relaxed with four k-points in place of one, which by itself changed their energies by up to 0.01 eV. HSE06 wasn't run in that cell, and its energies at those charges are given the same changes. Any other charge takes the change of the nearest one that was repeated.", "As the Fermi level rises through the gap, the defect's charge goes from 0 to −1. (0/−1) is shallow: no deeper state of its hole was found, and a hydrogen-like model with a calculated band mass of 0.45 free-electron masses binds it by roughly 0.036 eV. No positive state was found to be stable in the gap.", "Counting from the valence-band top, the study from r²SCAN's energies, in the same gap, has (0/−1) shallow, about 0.036 eV from the valence-band top by a hydrogen-like model.", "At a charge of −1, it has 4 As at 2.57 Å, where Ga had 4 As at 2.46 Å.", "In HSE06 some of the charge is in a band at a charge of 0, so that state is left out.", "The defect's own relaxation in HSE06 gained 0.00 eV at −1.", "These further numbers aren't settled. A state at a charge of 0 isn't counted, since some of the charge is in a band. If it is counted, then by HSE06's own states, at 0 and −1, (0/−1) lies 0.13 eV above the valence-band top. The energy of so spread a hole depends on the cell. At its one k-point, the perfect crystal's highest filled level lies 0.22 eV below the valence-band top, and the hole gains up to 0.09 eV by exchange with itself.", "A shallow level's depth isn't the hybrid's own, since the model takes the mass and permittivity that the study in r²SCAN used."], "on DD-RSH-CAM": ["Our DFT code then relaxed the perfect cell and two of the defect's structures in DD-RSH-CAM, on the same lattice. The perfect cell's atoms moved by up to 0.01 Å, which gained 0.00 eV, and the defect's structures were given the same moves beforehand. The valence-band top and the gap of 1.71 eV are DD-RSH-CAM's by our DFT code for the crystal's own cell, whose atoms were relaxed likewise, but on a k-mesh and with its symmetry kept. That hardly changed the gap. DD-RSH-CAM's share of exact exchange falls from 100% at short range to 9% at long range, which is the inverse of the crystal's electronic permittivity, and is half way between at 0.4 Å.", "At each structure's end our DFT code searched for a lower electronic state, with the net spin free. The atoms were held in that search, so it can miss a state that is lower only once they have moved. For the states that count it found none more than 0.03 eV lower.", "With r²SCAN, VASP also relaxed the states that are stable or nearly so in a larger supercell, of 128 atoms whose images lie 16.0 Å apart, and corrected them likewise. That changed their energies by +0.02 eV at −1. In that cell they and the perfect crystal were last relaxed with four k-points in place of one, which by itself changed their energies by up to 0.01 eV. DD-RSH-CAM wasn't run in that cell, and its energies at those charges are given the same changes. Any other charge takes the change of the nearest one that was repeated.", "As the Fermi level rises through the gap, the defect's charge goes from 0 to −1. (0/−1) is shallow: no deeper state of its hole was found, and a hydrogen-like model with a calculated band mass of 0.45 free-electron masses binds it by roughly 0.036 eV. No positive state was found to be stable in the gap.", "Counting from the valence-band top, the study from r²SCAN's energies, in HSE06's gap of 1.5 eV, has (0/−1) shallow, about 0.036 eV from the valence-band top by a hydrogen-like model.", "At a charge of −1, it has 4 As at 2.57 Å, where Ga had 4 As at 2.46 Å.", "In DD-RSH-CAM some of the charge is in a band at a charge of 0, so that state is left out.", "The defect's own relaxation in DD-RSH-CAM gained 0.00 eV at −1.", "These further numbers aren't settled. A state at a charge of 0 isn't counted, since some of the charge is in a band. If it is counted, then by DD-RSH-CAM's own states, at 0 and −1, (0/−1) lies 0.20 eV above the valence-band top. The energy of so spread a hole depends on the cell. At its one k-point, the perfect crystal's highest filled level lies 0.22 eV below the valence-band top, and the hole gains up to 0.15 eV by exchange with itself.", "A shallow level's depth isn't the hybrid's own, since the model takes the mass and permittivity that the study in r²SCAN used."]}, "run_times": ["HSE06 single point, with a search for lower states, in our DFT code (64 atoms): 180 s on 8 vCPUs (AMD EPYC).", "HSE06 relaxation, with a search for lower states, in our DFT code, 3 runs (64 atoms): 117 to 791 s each on 8 vCPUs (AMD EPYC, Intel Xeon).", "HSE06 band edges of the host in our DFT code, 2 runs (16 atoms): 17 to 40 s each on 16 vCPUs (AMD EPYC, Intel Xeon).", "HSE06 relaxation of the host's own cell in our DFT code (16 atoms): 37 s on 16 vCPUs (Intel Xeon).", "DD-RSH-CAM single point, with a search for lower states, in our DFT code (64 atoms): 259 s on 8 vCPUs (AMD EPYC).", "DD-RSH-CAM relaxation, with a search for lower states, in our DFT code, 3 runs (64 atoms): 169 to 1,268 s each on 8 vCPUs (AMD EPYC, Intel Xeon).", "DD-RSH-CAM band edges of the host in our DFT code (16 atoms): 20 s on 16 vCPUs (AMD EPYC).", "DD-RSH-CAM relaxation of the host's own cell in our DFT code (16 atoms): 61 s on 8 vCPUs (AMD EPYC).", "DD-RSH-CAM band edges of the host in our DFT code (16 atoms): 48 s on 8 vCPUs (AMD EPYC).", "HSE06 single point of a reference in our DFT code, 2 runs (2 to 4 atoms): 17 to 23 s each on 8 vCPUs (AMD EPYC).", "r²SCAN single point, with a search for lower states, in our DFT code, 2 runs (64 atoms): 49 to 52 s each on 8 vCPUs (AMD EPYC).", "r²SCAN single point of a reference in our DFT code, 2 runs (2 to 4 atoms): 4 to 5 s each on 8 vCPUs (AMD EPYC)."]}